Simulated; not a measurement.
{"formula": "BaTaVO6", "space_group": "P3", "property": "spin–orbit splittings at the band edges", "method": {"name": "r²SCAN with spin–orbit coupling", "program": "dft", "known_error": "In our tests on 11 semiconductors with no atom heavier than tellurium, r²SCAN's split-off energies were typically 5% under the measured ones (in Carrier and Wei, arXiv:cond-mat/0403409), while its gaps are usually too narrow, and its spin splittings have had only one test against measurement (Sakano et al., arXiv:1205.3005)."}, "notes": ["The bands, and so the gap, were made self-consistent with spin–orbit coupling, with no atom moved.", "Coordinates of k are in the reciprocal axes of the conventional cell.", "The remaining notes are on the crystal's structure and ground state.", "In our tests on thirteen oxides of pentavalent V, the gap in r²SCAN was from 13% narrower than the measured one to 30% wider, and more often wider."], "structure": {"cell": {"a": 5.196, "c": 5.696}, "sites": [["Ba", "1a", 0, 0, 0], ["Ta", "1b", "1/3", "2/3", 0.4582], ["V", "1c", "2/3", "1/3", 0.5405], ["O", "3d", 0.398, 0.0158, 0.3049], ["O", "3d", 0.4083, 0.3977, 0.6917]], "relaxed_in": "r²SCAN", "starting_structure": "a calculated one from the Alexandria database"}, "values": {"r²SCAN_gap_without_the_coupling_eV": 2.91, "r²SCAN_gap_with_the_coupling_eV": 2.89, "valence_top_at": "near k = (0.02, 0, 0)", "conduction_bottom_at": "near k = (0.67, −0.33, 0.17)", "valence_spin_splitting_meV": 9, "valence_spin_splitting_coefficient_α_eV_Å": 0.15, "conduction_spin_splitting_meV": 3}, "ground_state": {"method": "r²SCAN", "program": "dft", "energy_above_hull_meV_per_atom": 78, "magnetic_order": "none"}, "notes_on_the_results": {"notes": ["Without the coupling, the valence edge at Γ has three levels within 229 meV. With it, the second pair of levels there lies 201 meV lower than the first, and the third 303 meV lower. The closest fit to one threefold level has a split-off energy of 135 meV. That doesn't count as a value, since without the coupling another level lies 549 meV lower, and the coupling here may be strong enough to mingle the two.", "Without the coupling, the conduction edge isn't a threefold level that lies clear of the other bands, so it gets no split-off energy.", "Spins at the valence edge: the band's two branches lie 8.6 meV apart. The edge lies 0.029 Å⁻¹ from Γ, where time reversal makes them meet, and 2.5 meV higher than the band there. Near Γ they part by 2αk, with a linear coefficient α of 0.15 eV Å across [0 0 1] and next to nothing along it. The spins mix Rashba's pattern with a radial one. Their component along any one axis makes up at most 50% of their squared length, with each direction of k weighted by its splitting squared. Rashba's pattern makes up 67% of the spins' squared length, with the same weights.", "Spins at the conduction edge: the band's two branches lie 2.6 meV apart. The edge is a valley away from the k-points at which time reversal makes them meet, so it has no linear coefficient."]}, "run_times": {"this_property": ["r²SCAN+SOC single point with band energies (9 atoms, 81 k-points, with a search for the band edges over many further k-points): 20 s on 16 vCPUs (AMD EPYC)."]}}